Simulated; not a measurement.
{"stack_from_the_bottom_up": "Ru(0001) | about 10 Å of melt-quenched Ta3SiN2 | Ru(0001)", "subject": "The electrical resistance and the adhesion of a thin melt-quenched film between two conductors, as at the floor of a via in a chip's wiring.", "series": ["Conductors on both sides of about 10 Å of melt-quenched Ta3SiN2 (what changes is the conductor)", "Liners between two crystals of Ru(0001) (what changes is the liner, which is one sheet, a film of about 1 nm, or a few such films)"], "method": {"structure": "Plane-wave PAW r²SCAN in our DFT code, at 0 K, with a smooth cutoff centred on 510 eV and no spin–orbit coupling. The slab has 174 atoms and 76 Å², with vacuum beyond it and a dipole correction. Its crystals share one plane lattice, at which each bulk was relaxed along the normal. Each lead's outer planes keep that bulk's spacing, and the upper ones move as one block. The rest was relaxed with 12 k-points in the plane and 0.2 eV of Gaussian smearing, without spin.", "search": "The film's atoms were placed at random and heated to 4750 K between frozen leads, at a chosen density, on the learned potential PET-MAD-XS. It was cooled at once or within up to 7 ps (with every mass set to 40 u), and then briefly warmed to 700 K with the leads and its thickness free. Of 45 such quenches, PET-MAD picked the lowest that kept both leads whole and were nowhere much ordered, or else the least ordered. r²SCAN relaxed 3, which can order one further, and its lowest is given. So they're small samples of a very fast quench, chosen against order, and neither the film's lowest form nor a deposited film.", "resistance": "Landauer transmission at zero bias between two semi-infinite perfect crystals, from plane-wave PAW DFT in our DFT code, in r²SCAN, PBEsol and LAK (the meta-GGA of Lebeda, Aschebrock and Kümmel), all on one structure. The junction's potential comes from a slab of 306 atoms, with about 15 Å or more of each crystal, k-points that span 38 Å or more, a Gaussian smearing of 0.1 eV and no search for lower electronic states. Each crystal's potential comes from a bulk run of its own. The plane waves fade out smoothly around 510 eV in r²SCAN, 480 eV in PBEsol and 570 eV in LAK. The conductance per area, G, is averaged over the electrons' energies at 300 K, with the atoms at rest, and is summed over 74 inequivalent k-points in r²SCAN, on a fixed mesh of 12×12. With G₁ and G₂ the perfect crystals' ballistic conductances, the specific resistance is 1/G − (1/G₁ + 1/G₂)/2, a formula that takes the arriving electrons' directions to be randomised. 1 fΩ m² is 10⁻¹⁵ Ω m².", "adhesion": "The stack is parted at the weakest rigid cut that was found, which may run through the film, along one of its faces or just inside a lead. The rigid work of separation leaves each half's atoms as they were. The potentials ranked 65 partings, and r²SCAN their best 3. The relaxed work is the same cut's, and is lowered by any energy that the quenched film frees by rearranging, so that cut or another may relax to much less. The whole film is also parted rigidly from each lead, which strips off any of its light atoms that have bonded to that lead, and can leave one with no neighbour. Each half keeps the stack's plane lattice, and for the relaxed work was shaken and relaxed by r²SCAN, with no search for reconstructions. The energies are single points with 24 k-points and 0.15 eV of smearing, extrapolated to none, each with a search for lower electronic states, which tries other magnetic orders in r²SCAN only. PBEsol and RPBE use r²SCAN's structures, scaled evenly to their own mean volume of the two leads."}, "checks_and_errors": {"resistance": "This method missed its lab check. On sharp joins of 27 pairs of elemental metals, the main method differed from the resistances measured in cold, mostly sputtered multilayers by a factor of 1.8 on average, with 16 too high, and several off by over threefold. A magnet counted by a quarter of the sum of its two spins' resistances. Without the 4 pairs that mix most in those samples the mean factor was 1.6. Where two pairs' measurements differ by over 75%, it ordered them rightly 83% of the time. Through a layer of h-BN it was many orders of magnitude under the one measurement, whose transferred sheet may not have been in clean contact. We found no usable measurement for a conducting liner, a residue or a compound's join. As a second code, SIESTA with TBtrans repeated 88 of our smaller junctions in PBEsol, on the same structures and by the same formula. Of those, 53 had a liner or residue, and 81 were drawn at random. It gave no result on 2 more. It hadn't finished 2 more. Our DFT code's whole resistance differed from SIESTA's by a median 1.9%, and by at most 17%.", "adhesion": "Works of adhesion missed our lab check, on 12 similar pairs, nearly all with Cu. Clean cells at 0 K differed from the measurements, most of which were made hot, by 99% of their size on average (10 too high).", "our_tests_of_these_stacks": "In 12 stacks without a quenched film, longer leads with refined k-points moved the resistance by under 4%, but by 9% through graphene, and in eight denser k-points moved the work by under 1%. The other samples show how much the arrangement matters. No wider repeat or slower quench was tried.", "limits": "Each sample is one small periodic patch, whose atoms are at rest. Semilocal functionals can make an oxide or a nitride conduct too well."}, "layers_in_r²SCAN": {"lower Ru": {"crystal": "hcp", "surface_cells": 12, "principal_strains_in_the_plane_percent": [0.0, 0.0], "strain_along_the_normal_percent": 0.0}, "Ta3SiN2": {"atoms": {"Ta": 27, "Si": 9, "N": 18}, "atoms_per_nm2": 71.0, "range_of_their_heights_A": 8.04}, "upper Ru": {"crystal": "hcp", "surface_cells": 12, "principal_strains_in_the_plane_percent": [0.0, 0.0], "strain_along_the_normal_percent": 0.0, "least_angle_between_its_closest_rows_and_those_of_the_crystal_below_deg": 0}}, "resistance": {"by_method": {"r²SCAN": {"specific_resistance_fOhm_m2": 3.42, "conductance_per_fOhm_m2": 0.2492, "perfect_crystal's_ballistic_conductance_per_fOhm_m2": 1.69, "percent_of_channels_reflected": 85.3, "change_in_the_resistance_on_every_other_k_point_percent": -0.5}, "PBEsol": {"specific_resistance_fOhm_m2": 3.2, "conductance_per_fOhm_m2": 0.2633, "perfect_crystal's_ballistic_conductance_per_fOhm_m2": 1.68, "percent_of_channels_reflected": 84.3, "change_in_the_resistance_on_every_other_k_point_percent": -0.1}, "LAK": {"specific_resistance_fOhm_m2": 3.63, "conductance_per_fOhm_m2": 0.237, "perfect_crystal's_ballistic_conductance_per_fOhm_m2": 1.7, "percent_of_channels_reflected": 86.0, "change_in_the_resistance_on_every_other_k_point_percent": -0.6}}, "range_across_methods_as_percent_of_their_mean": 12.5, "what_it_adds_to_a_via_of_10_by_10_nm_in_r²SCAN_ohm": 34.2}, "adhesion": {"the weakest cut": {"rigid_work_of_separation_J_m2": {"r²SCAN": 4.68, "PBEsol": 4.94, "RPBE": 3.98}, "relaxed_work_of_separation_J_m2": {"r²SCAN": 4.27, "PBEsol": 4.56, "RPBE": 3.58}, "where": "The cut parts the whole film cleanly from the lower lead.", "work_functions_of_the_relaxed_faces_in_r²SCAN_eV": {"lower half": 4.96, "upper half": 4.11}}, "lower Ru | Ta3SiN2": {"rigid_work_of_parting_the_whole_film_from_that_lead_J_m2": {"r²SCAN": 4.68, "PBEsol": 4.94, "RPBE": 3.98}}, "Ta3SiN2 | upper Ru": {"rigid_work_of_parting_the_whole_film_from_that_lead_J_m2": {"r²SCAN": 5.14, "PBEsol": 5.36, "RPBE": 4.39}}}, "other_samples": [{"r²SCAN_energy_over_the_given_form_J_m2": 0.328, "r²SCAN_specific_resistance_fOhm_m2": 3.45, "r²SCAN_rigid_work_of_separation_J_m2": 4.86, "r²SCAN_relaxed_work_of_separation_J_m2": 3.06, "notes": ["The film is disordered, apart from any layering.", "The cut leaves 5 Si + 5 Ta + 1 N of the film below it and 22 Ta + 17 N + 4 Si above.", "As the halves relaxed, 12 of the film's 54 atoms moved by over 0.5 Å, and the furthest went 1.2 Å."]}, {"r²SCAN_energy_over_the_given_form_J_m2": 0.421, "r²SCAN_specific_resistance_fOhm_m2": 3.84, "r²SCAN_rigid_work_of_separation_J_m2": 3.62, "r²SCAN_relaxed_work_of_separation_J_m2": 1.72, "notes": ["The film is partly ordered.", "The cut leaves 6 Ta + 4 N + 4 Si of the film below it and 21 Ta + 14 N + 5 Si above.", "As the halves relaxed, 12 of the film's 54 atoms moved by over 0.5 Å, and the furthest went 1.8 Å."]}], "with_copper_for_comparison": {"Cu(111) | about 10 Å of melt-quenched Ta3SiN2 | Cu(111)": {"specific_resistance_fOhm_m2": {"r²SCAN": 2.6, "PBEsol": 2.48, "LAK": 2.68}, "rigid_work_of_separation_J_m2": {"r²SCAN": 2.78, "PBEsol": 2.98, "RPBE": 2.13}, "notes": ["The cut parts the whole film cleanly from the lower lead."]}}, "bonds_and_charges_in_r²SCAN": {"Ta3SiN2": {"its_atoms": {"N": {"atoms": 18, "mean_bader_charge_e": -1.7}, "Ta": {"atoms": 27, "mean_bader_charge_e": 1.45}, "Si": {"atoms": 9, "mean_bader_charge_e": -0.27}}, "their_neighbours": {"N-N": {"shortest_A": 2.42}, "N-Si": {"shortest_A": 1.85, "within_2.18_A": {"for_each_atom": 0.2, "mean_A": 1.88}}, "N-Ru": {"shortest_A": 2.19, "within_2.59_A": {"for_each_atom": 0.2, "mean_A": 2.26}}, "N-Ta": {"shortest_A": 1.98, "within_2.59_A": {"for_each_atom": 4.6, "mean_A": 2.16}}, "Si-N": {"shortest_A": 1.85, "within_2.18_A": {"for_each_atom": 0.3, "mean_A": 1.88}}, "Si-Si": {"shortest_A": 2.58, "within_2.66_A": {"for_each_atom": 0.2, "mean_A": 2.58}}, "Si-Ru": {"shortest_A": 2.35, "within_3.07_A": {"for_each_atom": 2.2, "mean_A": 2.52}}, "Si-Ta": {"shortest_A": 2.54, "within_3.07_A": {"for_each_atom": 4.8, "mean_A": 2.71}}, "Ta-N": {"shortest_A": 1.98, "within_2.59_A": {"for_each_atom": 3.0, "mean_A": 2.16}}, "Ta-Si": {"shortest_A": 2.54, "within_3.07_A": {"for_each_atom": 1.6, "mean_A": 2.71}}, "Ta-Ru": {"shortest_A": 2.51, "within_3.48_A": {"for_each_atom": 1.5, "mean_A": 2.86}}, "Ta-Ta": {"shortest_A": 2.7, "within_3.48_A": {"for_each_atom": 7.0, "mean_A": 3.09}}}, "the_leads'_atoms_that_it_touches_beyond_that_range": {"Ru": {"atoms": 24, "mean_bader_charge_e": -0.26}}}, "the leads' deeper relaxed planes": {"lower Ru": {"Ru": {"atoms": 24, "mean_bader_charge_e": 0.01}}, "upper Ru": {"Ru": {"atoms": 24, "mean_bader_charge_e": 0.01}}}, "net_bader_charge_e_per_nm2": {"lower Ru": -3.7, "Ta3SiN2": 7.8, "upper Ru": -4.1}}, "notes": ["The film is disordered, apart from any layering: in its most ordered slice of 16 heavy atoms, the strongest Bragg peak off the normal has 0.77 of a lattice's amplitude, against 0.70 for random places.", "Of its 18 N atoms, the lower lead bonds to 1 and the upper to 1.", "As the halves relaxed, none of the film's 54 atoms moved by over 0.5 Å, and the furthest went 0.5 Å."], "structure": {"about": "The relaxed slab. Its first 24 atoms and its next 24 are perfect crystal, which the lower and the upper lead continue.", "cell_A": [[9.3681, 0.0, 0.0], [-4.684, 8.113, 0.0], [0.0, 0.0, 42.0]], "atoms_A": [["Ru", 0.0, 0.0, 8.631], ["Ru", 0.0, 2.704, 8.631], ["Ru", 0.0, 5.409, 8.631], ["Ru", 4.684, 0.0, 8.631], ["Ru", 4.684, 2.704, 8.631], ["Ru", 4.684, 5.409, 8.631], ["Ru", -2.342, 6.761, 8.631], ["Ru", 2.342, 1.352, 8.631], ["Ru", 2.342, 4.057, 8.631], ["Ru", 2.342, 6.761, 8.631], ["Ru", 7.026, 1.352, 8.631], ["Ru", -2.342, 4.057, 8.631], ["Ru", -3.903, 6.761, 6.5], ["Ru", 0.781, 1.352, 6.5], ["Ru", 0.781, 4.057, 6.5], ["Ru", 0.781, 6.761, 6.5], ["Ru", 5.465, 1.352, 6.5], ["Ru", 5.465, 4.057, 6.5], ["Ru", -1.561, 5.409, 6.5], ["Ru", 3.123, 0.0, 6.5], ["Ru", 3.123, 2.704, 6.5], ["Ru", 3.123, 5.409, 6.5], ["Ru", 7.807, 0.0, 6.5], ["Ru", -1.561, 2.704, 6.5], ["Ru", 7.965, 2.069, 33.03], ["Ru", -1.404, 4.773, 33.03], ["Ru", -1.404, 7.477, 33.03], ["Ru", 3.281, 2.069, 33.03], ["Ru", 3.281, 4.773, 33.03], ["Ru", 3.281, 7.477, 33.03], ["Ru", 0.939, 0.717, 33.03], ["Ru", 0.939, 3.421, 33.03], ["Ru", 0.939, 6.125, 33.03], ["Ru", 5.623, 0.717, 33.03], ["Ru", 5.623, 3.421, 33.03], ["Ru", 5.623, 6.125, 33.03], ["Ru", 7.184, 3.421, 35.161], ["Ru", -2.184, 6.125, 35.161], ["Ru", 2.5, 0.717, 35.161], ["Ru", 2.5, 3.421, 35.161], ["Ru", 2.5, 6.125, 35.161], ["Ru", 7.184, 0.717, 35.161], ["Ru", 0.158, 2.069, 35.161], ["Ru", 0.158, 4.773, 35.161], ["Ru", 0.158, 7.477, 35.161], ["Ru", 4.842, 2.069, 35.161], ["Ru", 4.842, 4.773, 35.161], ["Ru", 4.842, 7.477, 35.161], ["Ru", 5.4, 6.765, 15.055], ["Ru", 0.789, 1.302, 15.04], ["Ru", 0.719, 4.034, 14.931], ["Ru", 0.811, 6.713, 14.954], ["Ru", 5.425, 1.348, 15.093], ["Ru", 5.54, 4.052, 15.008], ["Ru", -1.537, 5.479, 14.982], ["Ru", -1.56, 8.069, 15.004], ["Ru", 3.202, 2.826, 15.059], ["Ru", 3.1, 5.398, 14.927], ["Ru", 7.843, 0.063, 15.068], ["Ru", -1.558, 2.729, 15.047], ["Ru", 9.357, -0.001, 12.895], ["Ru", -0.004, 2.679, 12.861], ["Ru", -0.007, 5.405, 12.862], ["Ru", 4.684, 0.015, 12.909], ["Ru", 4.691, 2.705, 12.942], ["Ru", 4.703, 5.4, 12.887], ["Ru", -2.372, 6.769, 12.875], ["Ru", 2.345, 1.368, 12.901], ["Ru", 2.321, 4.043, 12.886], ["Ru", 2.362, 6.791, 12.836], ["Ru", 6.993, 1.355, 12.914], ["Ru", -2.336, 4.071, 12.864], ["Ru", -3.911, 6.765, 10.749], ["Ru", 0.785, 1.348, 10.762], ["Ru", 0.774, 4.051, 10.74], ["Ru", 0.781, 6.768, 10.758], ["Ru", 5.459, 1.356, 10.753], ["Ru", 5.459, 4.046, 10.756], ["Ru", -1.567, 5.418, 10.753], ["Ru", 3.126, 0.005, 10.774], ["Ru", 3.133, 2.705, 10.763], ["Ru", 3.122, 5.403, 10.763], ["Ru", 7.808, 0.015, 10.754], ["Ru", 7.798, 2.702, 10.771], ["Ru", 7.183, 3.364, 26.635], ["Ru", -2.18, 6.152, 26.571], ["Ru", 2.526, 0.702, 26.681], ["Ru", 2.555, 3.368, 26.544], ["Ru", 2.46, 6.066, 26.66], ["Ru", 7.134, 0.743, 26.738], ["Ru", 0.16, 2.113, 26.667], ["Ru", 0.163, 4.816, 26.513], ["Ru", 0.186, 7.502, 26.66], ["Ru", 4.858, 2.054, 26.751], ["Ru", 4.851, 4.695, 26.595], ["Ru", 4.881, 7.513, 26.647], ["Ru", 7.987, 2.079, 28.79], ["Ru", -1.397, 4.793, 28.746], ["Ru", -1.405, 7.463, 28.782], ["Ru", 3.272, 2.064, 28.792], ["Ru", 3.291, 4.751, 28.727], ["Ru", 3.29, 7.451, 28.77], ["Ru", 0.937, 0.747, 28.793], ["Ru", 0.946, 3.428, 28.769], ["Ru", 0.947, 6.114, 28.777], ["Ru", 5.611, 0.715, 28.826], ["Ru", 5.647, 3.432, 28.809], ["Ru", 5.652, 6.115, 28.751], ["Ru", 7.193, 3.43, 30.902], ["Ru", -2.183, 6.125, 30.903], ["Ru", 2.502, 0.713, 30.904], ["Ru", 2.5, 3.427, 30.893], ["Ru", 2.509, 6.116, 30.908], ["Ru", 7.194, 0.711, 30.909], ["Ru", 0.162, 2.078, 30.913], ["Ru", 0.157, 4.773, 30.883], ["Ru", 0.159, 7.467, 30.907], ["Ru", 4.84, 2.08, 30.906], ["Ru", 4.838, 4.782, 30.897], ["Ru", 4.845, 7.473, 30.89], ["N", -1.358, 6.491, 20.236], ["N", 1.524, 2.585, 21.761], ["Ta", -0.252, 4.877, 19.955], ["Ta", 7.014, 0.296, 21.939], ["N", 1.814, 4.248, 19.444], ["N", -0.196, 5.224, 17.988], ["N", -3.128, 5.427, 23.188], ["Si", 4.379, 8.064, 20.338], ["N", 2.512, 6.511, 22.982], ["Ta", 1.023, 2.361, 19.707], ["Ta", 6.108, 5.306, 19.647], ["Ta", 3.287, 7.503, 24.606], ["N", 4.013, 0.529, 18.424], ["Ta", 7.532, 2.141, 19.527], ["Ta", 4.437, 6.066, 22.271], ["Ta", -1.809, 4.206, 17.305], ["Si", 2.473, 6.742, 16.847], ["Ta", 0.712, 6.312, 24.149], ["Ta", 4.486, 4.93, 17.204], ["Ta", 2.71, 6.247, 19.357], ["N", 3.441, 3.186, 17.323], ["N", 2.366, 0.474, 23.221], ["Si", 1.138, 3.674, 24.623], ["Si", -2.773, 6.656, 17.114], ["Ta", -2.467, 8.063, 19.519], ["Ta", 6.708, 2.036, 24.361], ["Si", 6.929, 1.483, 17.008], ["Ta", 4.528, 8.001, 17.72], ["Ta", 0.878, 1.059, 24.396], ["Ta", -0.215, 7.046, 17.221], ["Si", 3.802, 3.896, 24.497], ["N", 8.403, 1.153, 23.399], ["Si", 5.457, 6.059, 24.778], ["N", -1.875, 3.901, 20.819], ["Ta", -1.634, 4.677, 24.359], ["Ta", 5.927, 3.32, 21.97], ["N", -0.351, 5.14, 22.674], ["N", 4.646, 2.555, 23.535], ["Ta", 0.241, 7.939, 20.169], ["N", 0.026, 8.005, 22.405], ["Ta", 1.605, 4.335, 17.332], ["N", -3.58, 7.016, 21.035], ["Ta", 2.546, 1.369, 17.161], ["Ta", 3.369, 1.78, 21.743], ["Ta", -1.768, 6.866, 22.234], ["Ta", 1.806, 4.72, 21.996], ["Ta", 4.873, 2.409, 18.751], ["N", 5.949, 0.099, 24.886], ["Ta", -0.481, 2.942, 22.297], ["Ta", 4.001, 0.768, 24.423], ["N", 1.27, 6.318, 20.781], ["Si", -0.007, 2.337, 17.067], ["N", 5.676, 1.668, 20.755], ["Si", 3.939, 4.186, 20.501]]}, "run_times": ["r²SCAN relaxation of a bulk crystal, in our DFT code (2 atoms): 8 s on 8 vCPUs (AMD EPYC).", "r²SCAN relaxation of the bulk crystals on their common plane lattice, in our DFT code (2 atoms): 11 s on 8 vCPUs (AMD EPYC).", "melting and quenching of the film with the learned potentials PET-MAD-XS and PET-MAD (174 atoms): 1,086 s on 16 vCPUs (AMD EPYC).", "r²SCAN relaxation of the stack, in our DFT code, 3 runs (174 atoms): 95 to 166 s each on one H200.", "r²SCAN single point, in our DFT code, 23 runs (48 to 174 atoms): 40 to 221 s each on one H200.", "search for the weakest rigid cut with the learned potentials PET-MAD-XS and PET-MAD, 3 runs (174 atoms): 133 to 174 s each on 16 vCPUs (AMD EPYC).", "r²SCAN relaxation of one of the parted halves, in our DFT code, 6 runs (60 to 114 atoms): 12 to 35 s each on one H200.", "PBEsol relaxation of a bulk crystal, in our DFT code (2 atoms): 10 s on 8 vCPUs (AMD EPYC).", "PBEsol single point, in our DFT code, 7 runs (60 to 174 atoms): 20 to 72 s each on one H200.", "RPBE relaxation of a bulk crystal, in our DFT code (2 atoms): 10 s on 8 vCPUs (AMD EPYC).", "RPBE single point, in our DFT code, 7 runs (60 to 174 atoms): 20 to 78 s each on one H200.", "r²SCAN transmission in our DFT code, 3 runs (306 atoms): 190 to 201 s each on one H200.", "PBEsol transmission in our DFT code (306 atoms): 185 s on one H200.", "LAK transmission in our DFT code (306 atoms): 227 s on one H200."]}